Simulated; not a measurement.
{"formula": "GaS", "space_group": "Pnnm", "property": "relaxed structure and formation energy", "method": {"name": "r²SCAN", "program": "dft", "known_error": "On compounds other than oxides and halides in our tests, it missed measured formation enthalpies by 0.06 eV per atom and volumes by 1.6% on average. Its competing phases and elements may have used any of our builds. Put on one zero, their energies agreed within 0.13 meV per atom in nine of ten, but about one magnetic run in fifty ended in another state."}, "notes": ["A learned potential took the relaxation's first steps, and DFT finished it. No distortion of lower symmetry was looked for, except any that an order of spins or orbitals brings, so the crystal may be unstable against one.", "The hull is built from a list of measured and predicted phases of these elements, in the same method. Most of those were relaxed by a learned potential and then loosely by DFT, which in a few left the potential's cell as it was.", "The formation energy is relative to α-Ga and orthorhombic S₈.", "The gap in r²SCAN is typically 20 to 30% too narrow, by our tests."], "values": {"formation_energy_eV_per_atom": -0.712, "energy_above_hull_meV_per_atom": 66, "cohesive_energy_eV_per_atom": 3.61, "band_gap_eV": 2.14, "gap_is_direct": false, "least_direct_gap_eV": 2.44, "density_g_per_cm3": 3.7, "volume_Å3_per_atom": 22.84, "magnetic_order": "none", "dimensions_of_bonding": 3, "is_polar": false, "nearest_neighbours_Å": {"Ga–S": 2.32}, "neighbours": {"Ga": "3 S (2 at 2.32 and 1 at 2.33 Å) and 1 Ga at 2.46 Å [GaS₃, with angles of 102 and 104°]", "S": "3 Ga (2 at 2.32 and 1 at 2.33 Å)"}, "lowest_mixture_of_other_formulas": [{"formula": "Ga7S10", "space_group": "R32", "share_of_atoms": 0.85, "formation_energy_eV_per_atom": -0.804, "structure_is_by_analogy": true}, {"formula": "Ga", "share_of_atoms": 0.15}], "energy_above_that_mixture_meV_per_atom": -28}, "measured": ["Measured on GaS (phase not stated): band gap 2.5 eV (indirect, bulk).", "Measured on GaS (beta polytype, hexagonal, P63/mmc): band gap 2.59 eV (77 K).", "Measured on GaS (P63/mmc): band gap 2.5 eV.", "Measured on GaS (hexagonal, P63/mmc): density 3.75 g/cm³.", "Measured on GaS (P63/mmc): density 3.86 g/cm³ (298 K).", "Measured on GaS (P63/mmc): formation enthalpy -210 kJ/mol, or -1.088 eV/atom (298 K).", "Measured on GaS (P63/mmc): formation enthalpy -194.1 kJ/mol (298 K).", "Measured on GaS (P63/mmc): formation enthalpy -209.3 kJ/mol (298 K).", "Measured on GaS (P63/mmc): smallest direct gap 3.05 eV.", "Measured on GaS (hexagonal layered, P63/mmc): smallest direct gap 3.1 eV.", "Measured on GaS (P63/mmc): smallest direct gap 2.92 eV (modulated reflectance at room temperature).", "Measured on GaS (P63/mmc): volume 21.57 Å³/atom (diffraction)."], "structure": {"cell": {"a": 5.473, "b": 9.137, "c": 3.653}, "sites": [["Ga", "4g", 0.079, 0.1258, 0], ["S", "4g", 0.1691, 0.6664, 0]], "relaxed_in": "r²SCAN", "before_relaxation": {"source": "a calculated one from the Alexandria database", "space_group": "Pnnm", "cell": {"a": 5.583, "b": 9.193, "c": 3.689}, "sites": [["Ga", "4g", 0.0764, 0.1271, 0], ["S", "4g", 0.1725, 0.6655, 0]]}}, "notes_on_the_results": {"notes": ["Through its 3 S, Ga shares corners with 6 Ga (Ga–S–Ga 104 to 118°).", "The crystal lies 66 meV per atom above another structure of this formula, a measured one (COD 9008966) in space group P6_3/mmc. That structure has a formation energy of −0.777 eV per atom and 22.6 Å³ per atom, and is listed with 8 atoms in its primitive cell. On its own mesh of k-points, that structure's gap is 2.1 eV in r²SCAN.", "No moments survive from a start with parallel spins.", "The band gap is indirect, from a point near k = (0, 0.22, 0) to a point near k = (0.3, 0.17, 0.5). The least direct gap lies at Γ. Here k is in the reciprocal axes of the conventional cell."]}, "run_times": {"relaxation_and_ground_state": ["The learned potential PET-MAD, first guess at the structure, which DFT may not use (8 atoms): 11 s on 4 vCPUs (Intel Xeon).", "r²SCAN single point, 2 runs (8 atoms): 7 s (48 k-points, spin-polarised) and 11 s (210 k-points) on 4 vCPUs (AMD EPYC).", "r²SCAN relaxation (8 atoms, 48 k-points, 7 steps): 11 s on 4 vCPUs (AMD EPYC).", "r²SCAN single point with band energies, 2 runs (8 atoms, 60 k-points): 9 s (bands at 25 k-points) and 11 s (bands at 86 k-points) on 4 vCPUs (AMD EPYC).", "Together these used 4.0 vCPU-minutes."]}}